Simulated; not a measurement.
{"layers_of": "N", "formula": "N", "series": "Only the coverage changes.", "face": "ZrSi₂(021)", "about": "Part of a network of reactions for the thermal atomic layer deposition of ZrSi2 on itself. The slab was cut from the crystal at rev-vdW-DF2's lattice (a = 3.698, b = 14.789, c = 3.674 Å), and is 8.9 Å thick, with its lowest 56% of atoms held and Si outermost. In rev-vdW-DF2 it had the lowest surface energy, by only 2.8%, of 36 endings of 9 low-index faces that aren't polar, each in its smallest cell, at chemical potentials midway between those of the film's equilibria with its two neighbouring solids. In rev-vdW-DF2's tests of this slab with Cl, CO and an adatom, a finer k-mesh than the energies' moved an energy of adsorption by up to 0.02 eV (1.3%), a wider cell (where the site was the same) by 0.03 eV (2.3%), and more held layers by 0.10 eV (7.1%), where the percentages are of those energies' mean size. By rev-vdW-DF2's static energies this ending would take up more Si even at the film's Si-poor limit, so a lone fragment here binds to a face that would probably be partly covered.", "method": "Plane-wave PAW DFT in our DFT code. rev-vdW-DF2 made the structures and vibrations, from starts that learned potentials proposed, and r²SCAN+rVV10, optB88-vdW and RPBE are single points on those structures. optB88-vdW is close kin to rev-vdW-DF2, so their agreement shows little. RPBE has no dispersion, so it binds large fragments too weakly, to the slab and to each other. A star marks what is adsorbed. Energies are electronic, with no zero-point energy unless they say so. PET-MAD ran with D3 dispersion. The slab is Zr18Si36, with its lowest 30 atoms held, in a cell of 0.92 nm² by 22.5 Å, with a dipole correction. Its k-mesh is 2×2 shifted for structures and 3×3 for energies, which are extrapolated from a Gaussian smearing of 0.2 eV. Each energy had a search for lower electronic states. rev-vdW-DF2's also tested for a magnet, and the other methods have spin only where it found one. Each layer is the lowest that was found with every copy whole and touching the slab, and with no atom of the slab over about 1.8 Å from its site. It has to repeat with the cell, so an order that doesn't fit is missed. Copies may not come within bonding distance, of about 1.25 single bonds, except by metal, Si or B atoms, or as bare P. Nothing here tests a layer against breaking up, or against a compound of the film.", "known_errors": ["Against 9 binding energies of H, O and small molecules on Ru, Rh and Ir, derived from measurements, the mean absolute error was 0.33 eV (29% of the mean size) in rev-vdW-DF2, 0.49 (43%) in r²SCAN+rVV10, 0.33 (29%) in optB88-vdW and 0.29 (25%) in RPBE. In rev-vdW-DF2, all of them were too strong. RPBE's error is mostly that of NH₃ and two alkanes, which it binds too weakly or not at all. In rev-vdW-DF2, 7 differences between them of over 0.2 eV (0.61 on average) were 25% off, and 100% had the right sign. So rev-vdW-DF2 missed our pass mark (0.2 eV and 25%, with differences under 50% off and 85% right in sign). Trends between faces are barely tested. No measured case had a halogen, a precursor or a large ligand, or was on Mo or a compound.", "Against the 7 densest layers seen in vacuum on Ru and Rh, the mean absolute error was 0.10 of a layer (17% of the mean size) in rev-vdW-DF2, 0.14 (23%) in r²SCAN+rVV10, 0.10 (17%) in optB88-vdW and 0.08 (14%) in RPBE. Ours end where one more molecule binds by under 30 kT, partly at assumed temperatures, and Cl's and Br's were 56% and 31% too dense in rev-vdW-DF2, though slow sticking may limit the measured ones. Against 2 measured falls of binding with coverage on Ru, the mean absolute error was 0.18 eV (41% of the mean size) in rev-vdW-DF2, 0.15 (34%) in r²SCAN+rVV10, 0.18 (40%) in optB88-vdW and 0.07 (16%) in RPBE. So rev-vdW-DF2 met our pass mark (20% in the layers, and 0.2 eV and 50% in the falls). No measured case was of a large ligand, or on Mo or a compound.", "For 42 random fragments and faces, a search twice as long from another seed differed by 0.010 eV a copy on average over 216 counts (4% of their mean change with coverage), and 0.24 at worst, where no atom of the slab had moved by over 0.8 Å. Where one had, it was 0.037 eV a copy on average over 69 counts (11% of their mean change with coverage), and 0.23 at worst.", "In 54 random cases with no spin in the narrower cells, VASP's r²SCAN+rVV10 gave the changes in a copy's mean energy with coverage within 0.011 eV of this program's on average (2.4% of their mean size), and 0.05 eV at worst."], "search": "At each count the learned potential PET-MAD began 64 to 128 relaxations, of ordered and random arrangements and of changes to the lowest. Another learned potential also ranked the lowest, with short anneals. DFT relaxed up to 4 of each count, and a lower one may exist.", "reaction": "½ N2(g) → N*", "how_to_read": "A further copy's energy is the mean for those added since the row before. Structures have z from the clean slab's highest atom. Only the last listed copy vibrates, with everything else still, and it needn't be a typical one.", "clean_face_in_rev-vdW-DF2": {"sides_Å": [[9.95, 0.0], [-3.76, 9.21]], "repeats_of_its_smallest_cell": 3, "work_function_eV": 4.95, "highest_atoms_Å": "Si 7.22 1.83 -2.34; Si -0.66 4.90 -2.34; Si 1.40 7.97 -2.34; Si 4.32 6.01 -1.93; Si -3.57 9.08 -1.93; Si 2.26 2.94 -1.93; Zr 6.62 4.46 -1.29; Zr -1.27 7.53 -1.29; Zr 4.56 1.40 -1.29; Zr -0.40 2.49 -1.06; Zr 1.67 5.56 -1.06; Zr 3.73 8.63 -1.06; Si 3.88 4.08 -0.41; Si 5.93 7.15 -0.41; Si 1.81 1.01 -0.41; Si 7.02 1.96 0.00; Si -0.86 5.03 0.00; Si 1.20 8.10 0.00"}, "layers": [{"copies": 1, "per_nm²": 1.1, "each_further_copy_eV": {"rev-vdW-DF2": -1.23, "r²SCAN+rVV10": -1.27, "optB88-vdW": -1.26, "RPBE": -0.73, "range": "0.54 eV, 48% of their mean size (0.04 eV without RPBE)", "signs": "agree"}, "in_rev-vdW-DF2": {"copies_by_their_bonds": {"N to 2 Si and 2 Zr": 1}, "bonds_to_the_slab_Å": {"N–Si": "1.78", "N–Zr": "2.27 to 2.34"}, "mean_bader_charge_e": -2.08, "work_function_eV": 4.81, "largest_move_of_a_slab_atom_Å": 0.15, "the_last_copy's_wavenumbers_cm-1": "326 351 736", "structure_Å": "N 2.15 9.69 0.22"}}, {"copies": 4, "per_nm²": 4.4, "each_further_copy_eV": {"rev-vdW-DF2": -1.06, "r²SCAN+rVV10": -1.13, "optB88-vdW": -1.11, "RPBE": -0.58, "range": "0.55 eV, 57% of their mean size (0.07 eV without RPBE)", "signs": "agree"}, "mean_of_all_copies_eV": {"rev-vdW-DF2": -1.1, "r²SCAN+rVV10": -1.17, "optB88-vdW": -1.15, "RPBE": -0.62}, "in_rev-vdW-DF2": {"copies_by_their_bonds": {"N to 2 Si and 2 Zr": 4}, "bonds_to_the_slab_Å": {"N–Si": "1.74 to 1.79", "N–Zr": "2.31 to 2.40"}, "to_the_nearest_other_copy_Å": "2.78 to 3.66", "mean_bader_charge_e": -2.09, "work_function_eV": 4.51, "largest_move_of_a_slab_atom_Å": 0.49, "the_last_copy's_wavenumbers_cm-1": "300 326 736", "structure_Å": "N 7.31 6.18 0.12; N 5.29 3.13 0.08; N 0.10 6.61 0.27; N 3.23 0.10 0.12"}}, {"copies": 6, "per_nm²": 6.6, "mean_of_all_copies_eV": {"rev-vdW-DF2": -1.01, "r²SCAN+rVV10": -1.09, "optB88-vdW": -1.07, "RPBE": -0.53}, "in_rev-vdW-DF2": {"copies_by_their_bonds": {"N to 2 Si and 2 Zr": 5, "N to 1 Si and 2 Zr": 1}, "bonds_to_the_slab_Å": {"N–Si": "1.68 to 1.82", "N–Zr": "2.15 to 2.53"}, "to_the_nearest_other_copy_Å": "2.67 to 2.91", "copies_under_a_slab_atom": 1, "mean_bader_charge_e": -2.08, "work_function_eV": 4.35, "largest_move_of_a_slab_atom_Å": 1.0, "the_last_copy_is_bonded": "N to 2 Si and 2 Zr", "the_last_copy's_wavenumbers_cm-1": "296 311 939", "structure_Å": "N 7.37 6.23 0.13; N 5.36 3.01 0.17; N 8.02 1.49 0.40; N 5.72 0.14 0.49; N 0.21 6.69 0.40; N 2.99 0.13 0.12"}}, {"copies": 8, "per_nm²": 8.7, "mean_of_all_copies_eV": {"rev-vdW-DF2": -0.97, "r²SCAN+rVV10": -1.07, "optB88-vdW": -1.03, "RPBE": -0.49}, "in_rev-vdW-DF2": {"copies_by_their_bonds": {"N to 2 Si and 2 Zr": 5, "N to 1 Si and 2 Zr": 1, "N to 1 Si and 1 Zr": 1, "N to 2 Si and 3 Zr": 1}, "bonds_to_the_slab_Å": {"N–Si": "1.66 to 1.86", "N–Zr": "1.97 to 2.60"}, "to_the_nearest_other_copy_Å": "2.65 to 3.13", "copies_under_a_slab_atom": 3, "mean_bader_charge_e": -2.02, "work_function_eV": 4.82, "largest_move_of_a_slab_atom_Å": 1.14, "the_last_copy_is_bonded": "N to 2 Si and 2 Zr", "the_last_copy's_wavenumbers_cm-1": "282 318 838", "structure_Å": "N 8.11 1.43 0.43; N 2.88 4.77 0.48; N 7.31 6.34 0.01; N 3.02 0.22 0.16; N 0.14 6.80 0.41; N -0.81 4.50 -0.52; N 5.76 0.14 0.48; N 5.46 3.01 0.29"}}, {"copies": 10, "per_nm²": 10.9, "mean_of_all_copies_eV": {"rev-vdW-DF2": -1.05, "r²SCAN+rVV10": -1.16, "optB88-vdW": -1.12, "RPBE": -0.55}, "in_rev-vdW-DF2": {"copies_by_their_bonds": {"N to 2 Si and 2 Zr": 6, "N to 3 Si and 1 Zr": 1, "N to 1 Si and 1 Zr": 1, "N to 1 Si and 3 Zr": 1, "N to 1 Si and 2 Zr": 1}, "bonds_to_the_slab_Å": {"N–Si": "1.66 to 1.85", "N–Zr": "1.95 to 2.69"}, "to_the_nearest_other_copy_Å": "2.67 to 2.88", "copies_under_a_slab_atom": 3, "mean_bader_charge_e": -2.04, "work_function_eV": 4.66, "largest_move_of_a_slab_atom_Å": 1.33, "the_last_copy_is_bonded": "N to 1 Si and 2 Zr", "the_last_copy's_wavenumbers_cm-1": "369 396 809", "structure_Å": "N 2.87 2.33 -0.78; N 5.26 3.27 0.10; N 0.54 3.81 -1.17; N -0.08 6.28 0.56; N 0.73 1.34 0.87; N 7.12 6.34 0.17; N 8.00 3.74 0.65; N -0.29 9.14 0.31; N 7.12 1.22 0.22; N 2.28 7.50 0.50"}}, {"copies": 12, "per_nm²": 13.1, "mean_of_all_copies_eV": {"rev-vdW-DF2": -0.98, "r²SCAN+rVV10": -1.09, "optB88-vdW": -1.06, "RPBE": -0.48}, "in_rev-vdW-DF2": {"copies_by_their_bonds": {"N to 2 Si and 2 Zr": 7, "N to 3 Si and 1 Zr": 2, "N to 1 Si and 1 Zr": 2, "N to 1 Si and 2 Zr": 1}, "bonds_to_the_slab_Å": {"N–Si": "1.62 to 1.88", "N–Zr": "1.91 to 2.70"}, "to_the_nearest_other_copy_Å": "2.70 to 3.12", "copies_under_a_slab_atom": 6, "mean_bader_charge_e": -2.07, "work_function_eV": 4.66, "largest_move_of_a_slab_atom_Å": 1.64, "the_last_copy_is_bonded": "N to 2 Si and 2 Zr", "the_last_copy's_wavenumbers_cm-1": "359 473 660", "structure_Å": "N 5.18 5.67 -0.86; N 5.12 3.11 0.26; N 0.91 3.93 -1.17; N 2.98 7.26 -1.26; N 1.81 7.59 1.21; N 4.96 7.62 1.16; N 0.65 1.58 0.86; N -0.52 6.35 0.62; N 3.16 -0.02 0.31; N -3.01 8.22 -0.69; N 8.45 0.64 -1.18; N 7.86 3.79 0.57"}}, {"copies": 14, "per_nm²": 15.3, "mean_of_all_copies_eV": {"rev-vdW-DF2": -0.98, "r²SCAN+rVV10": -1.11, "optB88-vdW": -1.06, "RPBE": -0.49}, "in_rev-vdW-DF2": {"copies_by_their_bonds": {"N to 2 Si and 2 Zr": 7, "N to 1 Si and 1 Zr": 3, "N to 3 Si and 1 Zr": 2, "N to 1 Si and 2 Zr": 1, "N to 2 Si and 1 Zr": 1}, "bonds_to_the_slab_Å": {"N–Si": "1.65 to 1.89", "N–Zr": "1.91 to 2.60"}, "to_the_nearest_other_copy_Å": "2.62 to 2.99", "copies_under_a_slab_atom": 7, "mean_bader_charge_e": -2.03, "work_function_eV": 4.91, "largest_move_of_a_slab_atom_Å": 1.52, "the_last_copy_is_bonded": "N to 2 Si and 1 Zr", "the_last_copy's_wavenumbers_cm-1": "275 556 838", "structure_Å": "N 7.93 3.88 0.73; N 8.53 0.57 -1.08; N 5.37 2.91 0.26; N 0.82 1.90 0.91; N 5.01 7.50 1.09; N 1.83 7.77 1.42; N 2.85 7.04 -1.13; N 0.66 4.26 -1.07; N 3.44 0.29 0.37; N 4.90 5.25 -0.86; N 2.98 2.64 -0.87; N 2.95 4.69 1.12; N -0.60 6.66 0.77; N -2.44 9.32 -1.15"}}, {"copies": 15, "per_nm²": 16.4, "mean_of_all_copies_eV": {"rev-vdW-DF2": -1.02, "r²SCAN+rVV10": -1.18, "optB88-vdW": -1.11, "RPBE": -0.54}, "in_rev-vdW-DF2": {"copies_by_their_bonds": {"N to 2 Si and 2 Zr": 7, "N to 1 Si and 1 Zr": 3, "N to 1 Si and 2 Zr": 2, "N to 3 Si and 1 Zr": 2, "N to 2 Si and 1 Zr": 1}, "bonds_to_the_slab_Å": {"N–Si": "1.61 to 1.86", "N–Zr": "1.92 to 2.68"}, "to_the_nearest_other_copy_Å": "2.60 to 2.96", "copies_under_a_slab_atom": 6, "mean_bader_charge_e": -2.05, "work_function_eV": 5.2, "largest_move_of_a_slab_atom_Å": 1.5, "the_last_copy_is_bonded": "N to 3 Si and 1 Zr", "the_last_copy's_wavenumbers_cm-1": "534 556 658", "structure_Å": "N 2.02 7.65 1.33; N 3.14 6.99 -1.19; N 0.54 3.91 -1.01; N 5.29 8.05 1.30; N -0.36 6.62 0.71; N 0.96 1.76 1.24; N 7.01 6.36 -0.32; N 7.94 4.01 0.85; N 7.41 1.40 1.22; N 3.64 0.36 0.60; N 8.70 0.81 -1.22; N 5.31 3.16 0.17; N 2.91 4.63 1.10; N 2.88 2.39 -0.84; N -2.50 9.01 -0.69"}}, {"copies": 16, "per_nm²": 17.5, "mean_of_all_copies_eV": {"rev-vdW-DF2": -1.07, "r²SCAN+rVV10": -1.23, "optB88-vdW": -1.16, "RPBE": -0.58}, "in_rev-vdW-DF2": {"copies_by_their_bonds": {"N to 2 Si and 2 Zr": 7, "N to 2 Si and 1 Zr": 3, "N to 1 Si and 2 Zr": 2, "N to 1 Si and 1 Zr": 2, "N to 3 Si and 1 Zr": 1, "N to 2 Si and 3 Zr": 1}, "bonds_to_the_slab_Å": {"N–Si": "1.62 to 1.94", "N–Zr": "1.92 to 2.78"}, "to_the_nearest_other_copy_Å": "2.56 to 2.92", "copies_under_a_slab_atom": 7, "mean_bader_charge_e": -2.07, "work_function_eV": 4.77, "largest_move_of_a_slab_atom_Å": 1.49, "the_last_copy_is_bonded": "N to 2 Si and 2 Zr", "the_last_copy's_wavenumbers_cm-1": "230 392 1004", "structure_Å": "N 4.86 5.34 -0.92; N 8.91 0.78 -1.20; N 7.63 1.35 1.21; N 2.66 6.89 -1.23; N 2.03 7.89 1.27; N 1.78 0.40 -0.88; N 3.12 4.85 1.21; N 0.80 1.74 1.52; N 6.16 0.37 -1.56; N -0.34 6.61 1.11; N 7.98 4.02 0.83; N 5.37 2.99 0.28; N 3.52 0.47 1.13; N 0.61 4.08 -0.92; N 3.13 3.02 -0.96; N 7.08 6.60 0.02"}}, {"copies": 17, "per_nm²": 18.6, "mean_of_all_copies_eV": {"rev-vdW-DF2": -1.06, "r²SCAN+rVV10": -1.23, "optB88-vdW": -1.15, "RPBE": -0.57}, "in_rev-vdW-DF2": {"copies_by_their_bonds": {"N to 2 Si and 2 Zr": 9, "N to 1 Si and 1 Zr": 3, "N to 3 Si and 1 Zr": 2, "N to 1 Si and 2 Zr": 2, "N to 2 Si and 1 Zr": 1}, "bonds_to_the_slab_Å": {"N–Si": "1.61 to 1.92", "N–Zr": "1.91 to 2.81"}, "to_the_nearest_other_copy_Å": "2.62 to 2.89", "copies_under_a_slab_atom": 9, "mean_bader_charge_e": -2.06, "work_function_eV": 5.18, "largest_move_of_a_slab_atom_Å": 1.51, "the_last_copy_is_bonded": "N to 2 Si and 1 Zr", "the_last_copy's_wavenumbers_cm-1": "305 583 895", "structure_Å": "N 3.49 0.35 0.58; N 8.68 0.78 -1.17; N 0.95 1.86 1.27; N 2.94 2.63 -0.75; N -0.43 6.63 0.86; N 4.92 7.54 1.24; N 0.61 4.08 -0.97; N 7.61 1.40 1.34; N 4.71 5.16 -0.76; N 6.18 0.29 -2.08; N 1.92 7.83 1.34; N 5.25 2.92 0.53; N 7.91 4.03 0.88; N 2.81 7.00 -1.18; N 2.86 4.69 1.29; N 7.03 6.37 -0.36; N -2.38 9.40 -0.98"}}], "denser_layers": "With 18 copies PET-MAD's relaxations left no such layer: two copies came within bonding distance (59 starts); one of the slab's atoms left its site (5 starts). DFT didn't try that count. So the last row is where the search ended, and a real layer may saturate before or after it.", "unevenness": "In rev-vdW-DF2 these counts lie above patches of a thinner and a denser layer: 6 (0.48 eV a cell), 8 (0.89 eV a cell), 10 (0.34 eV a cell), 12 (1.21 eV a cell), 14 (1.40 eV a cell), 15 (0.81 eV a cell). Either the copies gather into islands, or the denser layer rebuilds the face, or the cell or the search missed a lower arrangement.", "lower_structures": ["In rev-vdW-DF2, with 14 in the cell, a start in which one of the slab's atoms left its site ended 0.50 eV a cell lower, so that layer is at best metastable."], "whether_the_methods_agree_on_further_copies": {"margin_eV": 0.05, "on_each_member's_sign": {"agree": 2, "disagree": 0}, "on_each_pair's_order": {"agree": 1, "disagree": 0}}, "doubts": ["Some of these results are doubtful; see the notes after them."], "notes_on_the_results": {"doubts": ["With 6, 8, 10, 12, 14, 15, 16, 17 in the cell, atoms of the slab move by up to 1.6 Å, which the listed structures don't show. So those energies include a lifting of atoms or a rebuilding of the face, which wasn't searched for itself. They can lie several eV a cell above the lowest, so no further copy's energy is listed between such a row and the next."]}, "run_times": ["a search for a fragment's layers with the learned potential PET-MAD (72 atoms): 2,042 s on 16 vCPUs (Intel Xeon).", "anneals by molecular dynamics, and relaxations with a learned potential, and not DFT, 10 runs (55 to 71 atoms): 24 to 100 s each on one shared H100.", "relaxations with a learned potential, and not DFT, 10 runs (55 to 71 atoms): 1 s each on one shared H100.", "rev-vdW-DF2 relaxation of a slab in our DFT code, 38 runs (54 to 71 atoms): 18 to 352 s each on 16 vCPUs (AMD EPYC, Intel Xeon).", "rev-vdW-DF2 single point on a slab in our DFT code, with a search for lower electronic states, 12 runs (54 to 71 atoms): 11 to 239 s each on 16 vCPUs (AMD EPYC, Intel Xeon).", "r²SCAN+rVV10 single point on a slab in our DFT code, with a search for lower electronic states, 11 runs (54 to 71 atoms): 40 to 206 s each on 16 vCPUs (AMD EPYC, Intel Xeon).", "optB88-vdW single point on a slab in our DFT code, with a search for lower electronic states, 11 runs (54 to 71 atoms): 20 to 107 s each on 16 vCPUs (AMD EPYC, Intel Xeon).", "RPBE single point on a slab in our DFT code, with a search for lower electronic states, 11 runs (54 to 71 atoms): 12 to 34 s each on 16 vCPUs (AMD EPYC, Intel Xeon).", "rev-vdW-DF2 force constants of an adsorbate by finite differences in our DFT code, 10 runs (55 to 71 atoms): 39 to 85 s each on 16 vCPUs (AMD EPYC, Intel Xeon)."]}